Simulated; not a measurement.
{"formula": "SrSb2O6", "space_group": "P-31m", "property": "infrared spectrum", "method": {"name": "r²SCAN, from the harmonic vibrations at Γ and the Born charges", "program": "dft", "known_error": "In our tests of r²SCAN on 200 measured infrared and Raman lines of 41 crystals, half of the frequencies were within 1.6% and nine in ten within 7%, soft ones worst, but no intensity was compared with a measurement."}, "notes": ["By symmetry, the optical modes are 2A1g + 4Eg, seen in Raman spectra alone; 3A2u + 4Eu, seen in infrared spectra alone; and A1u + 2A2g, seen in neither.", "The lines are at their harmonic, transverse frequencies. Stability away from Γ wasn't calculated. Only some are described one by one, mostly the strongest. Intensities are areas, averaged over directions and for a mole of the formula as it's written. A relative one has the largest as 100, and is null where symmetry forbids the line. Brackets give the direction of the field that is absorbed. Only the main shares of the kinetic energy are given. A line with no motion named may still stretch bonds.", "The values leave out spin–orbit coupling.", "The remaining notes are on the crystal's structure and ground state.", "The gap in r²SCAN is typically 20 to 30% too narrow, by our tests."], "values": {"infrared_active_lines": 7, "strongest_line_cm-1": 517, "its_intensity_km_per_mol": 2193, "total_intensity_km_per_mol": 5282, "highest_polar_longitudinal_frequency_cm-1": 693, "lines": [{"frequency_cm-1": 127, "symmetry": "Eu (⊥ c)", "relative_intensity": 7, "raman_active": false, "kinetic_energy": "Sr 79%"}, {"frequency_cm-1": 142, "symmetry": "A2u (∥ c)", "relative_intensity": 7, "raman_active": false, "kinetic_energy": "Sr 69%, O 23%"}, {"frequency_cm-1": 303, "symmetry": "Eu (⊥ c)", "relative_intensity": 47, "raman_active": false, "kinetic_energy": "O 86%"}, {"frequency_cm-1": 517, "symmetry": "Eu (⊥ c)", "relative_intensity": 100, "raman_active": false, "kinetic_energy": "O 88%", "motion": "stretches Sb–O"}, {"frequency_cm-1": 550, "symmetry": "Eu (⊥ c)", "relative_intensity": 37, "raman_active": false, "kinetic_energy": "O 97%", "motion": "stretches Sb–O"}, {"frequency_cm-1": 581, "symmetry": "A2u (∥ c)", "relative_intensity": 43, "raman_active": false, "kinetic_energy": "O 74%, Sb 26%", "motion": "stretches Sb–O"}, {"frequency_cm-1": 665, "symmetry": "Eg", "relative_intensity": null, "raman_active": true, "kinetic_energy": "O 96%", "motion": "stretches Sb–O"}], "all_absorbing_lines_cm-1": [127, 142, 270, 303, 517, 550, 581], "their_relative_intensities": [7, 7, 0, 47, 100, 37, 43]}, "structure": {"cell": {"a": 5.291, "c": 5.397}, "sites": [["Sr", "1a", 0, 0, 0], ["Sb", "2d", "1/3", "2/3", 0.5], ["O", "6k", 0.3771, 0, 0.295]], "relaxed_in": "r²SCAN", "starting_structure": "a measured one from the Crystallography Open Database"}, "ground_state": {"method": "r²SCAN", "program": "dft", "energy_above_hull_meV_per_atom": 0, "magnetic_order": "none"}, "notes_on_the_results": {"notes": ["The Born charges, as means over directions and each element's atoms, are 2.66 for Sr, 4.26 for Sb and −1.86 for O."]}, "run_times": {"this_property": ["r²SCAN DFPT Γ-point phonons, permittivity and Born charges with their ground state (9 atoms, 81 k-points, 160-point k-mesh for the field's response in a reduced basis): 85 s on 16 vCPUs (AMD EPYC)."]}}